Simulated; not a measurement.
{"formula": "Hf2Au", "space_group": "I4/mmm", "property": "relaxed structure and ground state", "method": {"name": "r²SCAN", "program": "VASP 6.6.1", "in_general": "The crystal is relaxed with density functional theory in VASP, a plane-wave PAW code, using r²SCAN, a meta-GGA functional, with spin. DFT starts from a learned potential's guess (PET-MAD or PET-OMat) where that lies near the starting structure, and from the starting structure too where the guess goes far. A few collinear magnetic orders are tried wherever a moment survives, and the relaxation keeps the starting symmetry unless such an order lowers it. All this is at 0 K, for perfectly ordered crystals, without zero-point energy, spin–orbit coupling, a Hubbard U or long-range dispersion forces. VASP gives the energies, forces and stresses, and our own optimiser moves the atoms and the cell, with the stress corrected for the finite cutoff.", "caveats": ["In tests, the formation energies of hafnium's oxides and nitrides differed by up to 0.07 eV per atom between programs that used the same functional."]}, "values": {"volume_Å3_per_atom": 20.19, "density_g_per_cm3": 15.19, "formation_energy_eV_per_atom": -0.466, "cohesive_energy_eV_per_atom": 5.88, "band_gap_eV": 0.0, "magnetic_order": "none"}, "structure": {"cell": {"a": 3.224, "c": 11.657}, "sites": [["Hf", "4e", 0, 0, 0.3381], ["Au", "2a", 0, 0, 0]], "relaxed_in": "r²SCAN", "starting_structure": "a measured one from the Crystallography Open Database", "before_relaxation": {"space_group": "I4/mmm", "cell": {"a": 3.231, "c": 11.606}, "sites": [["Hf", "4e", 0, 0, 0.34], ["Au", "2a", 0, 0, 0]]}}, "measured": ["Measured at an unlisted temperature: a = 3.231 Å and c = 11.606 Å (Transactions of the Metallurgical Society of AIME 224, 195, 1962; COD 1510176). The relaxed volume is the same. In the measured cell, the relaxed fractional coordinates put every atom within 0.03 Å of its measured place."], "notes_on_the_results": {"notes": ["Relaxed Hf₂Au: space group I4/mmm, 3 atoms in the primitive cell, 20.19 Å³ per atom, 15.19 g/cm³", "Neighbours: Hf has 4 Au at 2.96 Å and 9 Hf (4 at 3.07, 4 at 3.22 and 1 at 3.78 Å). Au has 8 Hf at 2.96 Å and 4 Au at 3.22 Å [cuboctahedron].", "Formation energy: −0.466 eV per atom, from hcp Hf (space group P6_3/mmc) and fcc Au (space group Fm-3m).", "Cohesive energy: 5.88 eV per atom, from free atoms. The elements' own are Hf 6.43, Au 3.39. These all leave out spin–orbit coupling, which usually lowers a free atom's energy more than a bound one's, and so would probably lower the crystal's cohesive energy.", "Magnetism: no moments. No lower state came from starting with parallel spins.", "Band gap (r²SCAN): none, so it is a metal. The density of states at the Fermi level, averaged over about 0.1 eV, is 0.29 per eV per atom."]}, "run_times": {"this_calculation": ["VASP, r²SCAN single point, 3 runs (3 atoms, light settings): from 29 s (72 k-points, spin-polarised) to 63 s (400 k-points, spin-polarised) on 4 vCPUs (AMD EPYC), summing to 2.1 min.", "The learned potential PET-OMat, finite-difference Hessian to precondition DFT's relaxation, 2 runs (3 atoms): 10 to 13 s each on 4 vCPUs (Intel Xeon).", "VASP, r²SCAN relaxation (3 atoms, 400 k-points, 2 steps): 78 s on 4 vCPUs (AMD EPYC).", "VASP, r²SCAN relaxation (3 atoms, 1,728 k-points, 2 steps): 91 s on 16 vCPUs (Intel Xeon).", "VASP, r²SCAN single point with band energies (3 atoms, 800 k-points, bands at 172 k-points): 2.1 min on 4 vCPUs (AMD EPYC).", "Together these used 48 vCPU-minutes."]}}